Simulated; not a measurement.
{"material": "amorphous SiO₂/largely crystalline HfO₂ with an oxide layer of 75% Sc and 25% Zr", "family": "dipole layers between amorphous silica and largely crystalline hafnia", "design": {"dopant": "Sc", "codopant": "Zr", "share": 25}, "added_cations_1e14_per_cm2": {"Sc": 5.44, "Zr": 1.81}, "method": "Learned potentials made this structure. NEP89 quenched the two films, and PET-MAD relaxed them, and then, with every mass set to 25 u, melted the middle of the stack at 5000 K, held it at 3200 K for 4.5 ps, cooled it to 1400 K in 9 ps and then to 100 K, and relaxed it. r²SCAN at 500 eV (PAW, Γ point, dipole correction) then relaxed it for up to 12 steps, towards 0.12 eV/Å. Atoms tagged 0 stayed where the potentials put them, and those tagged 2 moved as one body. The undoped stacks' and crystalline oxides' values were calculated beforehand in the DFT code, with the same PAW files. A threshold shift is the vacuum step of a blank, which is the same stack with a layer of HfO₂, less this stack's.", "check_against_measurements": "This method missed its check: for six elements, differences between mean shifts were 0.32 V off, where 0.25 was allowed and predicting no change gives 0.44. That supports a large change's direction, and not its size. The other quantities are unchecked. Measured with Sc alone, in other stacks: −0.05 V for a whole film of its oxide, with fixed charge taken out (Adachi et al., ECS Transactions 11(4), 157, 2007). No measured shift was compared for Zr.", "limits": "There is no silicon channel, gate metal or fixed charge, and the layer was put at the interface by hand. The potentials have no explicit long-range electrostatics. PET-MAD's energies favour large dipoles more than r²SCAN's do, so it probably exaggerates differences between layers. The slab's free faces can set its gap. The melt's height is fixed by an assumed volume for each oxide, which the added thickness mostly repeats.", "note": "This is one small glass. Its step scatters from glass to glass by 0.6 to 1.2 V, depending on the layer, so only the mean of many is a prediction. A state's shares are as the DFT code divides it among the atoms, and another division would give other shares.", "zero_of_the_shifts": "The blank only adds HfO₂ to HfO₂, which should shift nothing, yet its vacuum step lies 0.26 ± 0.05 V from that of the stack with no layer, for an unknown cause. So the zero of these shifts is unsure by about that much, and those from the blank were mostly more negative than the measured ones. This layer's mean shift is negative from the blank and positive from the stack with no layer, so the calculation doesn't show which way it moves a threshold.", "threshold_shift_of_all_cells_V": {"mean": -0.124, "standard_error": 0.065, "cells": 127, "mean_from_the_stack_with_no_layer": 0.14}, "r2SCAN": {"vacuum_step_hafnia_less_silica_eV": -1.518, "slab_gap_eV": 4.21, "highest_filled_state_shares": {"O": 0.95, "Si": 0.02, "Hf": 0.01, "Sc": 0.02, "Zr": 0.0}, "lowest_empty_state_shares": {"O": 0.4, "Si": 0.0, "Hf": 0.58, "Sc": 0.02, "Zr": 0.01}, "threshold_shift_V": 0.129, "largest_force_left_eV_per_angstrom": 0.122, "dopants": {"Sc": {"effective_coordination_number": 4.8, "oxygen_bond_angstrom": 2.077, "share_of_its_oxygens_on_Si": 0.36, "share_of_its_oxygens_on_Hf": 0.6}, "Zr": {"effective_coordination_number": 5.66, "oxygen_bond_angstrom": 2.116, "share_of_its_oxygens_on_Si": 0.46, "share_of_its_oxygens_on_Hf": 0.54}}, "Si_O_Si_bridges": 43, "oxygens_on_one_Si": 10, "O_O_bonds": 0}, "structure_from_the_learned_potentials": {"cell_angstrom": [10.5, 10.5, 29.0], "elements": "O O O Si O O Si Si O O O O O O Si O O Si Si O O O Si O O Si Si Si Si O O O Si Si O O O O O O O O O Si O Si O O O O O O Si Si Si O Si O Si O Si O O Si O Si Si O O O O O O O Hf O O O Hf O O O Hf O O O O Hf Hf Hf O Hf Hf Hf O Hf Hf O Hf O Hf Hf O O O Hf Hf O O O O O Hf O O O Hf O O O Hf Hf O Hf O Hf Hf O O O O O O O O O Hf O O O O O O O O O Sc O Sc Sc O O O O O Zr O O Sc Zr O O Sc Sc O", "tags": "001010111011001110000110000011110101011110001100110011000111111100001100212122211211121222112121112111212212211112122212222121111112221122221212111111111111111111111", "positions_angstrom": [[1.993, 1.491, 8.994], [4.124, 2.274, 7.597], [4.926, 9.084, 12.898], [9.264, 4.665, 6.072], [8.749, 8.992, 10.1], [5.684, 2.677, 5.565], [4.72, 9.49, 9.541], [4.979, 4.202, 10.081], [8.001, 0.83, 10.711], [8.797, 4.752, 7.627], [9.642, 8.628, 15.54], [0.921, 5.882, 9.976], [2.145, 7.383, 8.057], [10.11, 0.345, 8.749], [6.379, 5.379, 12.202], [0.269, 6.986, 12.362], [4.159, 5.535, 9.718], [0.971, 0.713, 7.986], [4.201, 2.12, 5.991], [4.209, 0.537, 5.629], [8.827, 8.846, 6.082], [4.433, 2.283, 13.398], [7.615, 10.092, 9.708], [0.707, 1.694, 6.703], [6.186, 9.282, 6.061], [2.077, 8.446, 6.824], [9.853, 7.606, 6.392], [4.667, 9.713, 6.45], [5.2, 1.705, 14.66], [3.502, 7.415, 11.523], [6.726, 2.998, 17.826], [6.416, 4.26, 9.297], [0.854, 7.152, 9.021], [8.993, 3.747, 11.487], [7.365, 2.613, 7.696], [6.044, 6.633, 11.221], [4.688, 10.034, 8.038], [3.62, 9.849, 10.694], [2.253, 5.059, 12.224], [0.805, 8.558, 9.915], [6.032, 0.244, 14.593], [10.065, 7.369, 8.018], [2.804, 2.816, 5.418], [7.881, 3.848, 8.614], [6.125, 9.857, 10.202], [8.965, 0.777, 12.061], [1.689, 9.894, 7.429], [1.978, 3.761, 7.695], [8.859, 3.538, 9.88], [8.855, 1.6, 15.781], [3.549, 8.567, 6.149], [7.71, 10.076, 8.085], [5.488, 9.171, 14.411], [0.926, 5.717, 11.608], [2.926, 2.761, 8.564], [8.186, 3.61, 5.399], [1.425, 3.113, 6.31], [4.766, 7.907, 9.267], [10.204, 9.727, 10.059], [7.066, 10.477, 17.359], [4.608, 6.878, 10.468], [9.064, 2.384, 12.353], [8.604, 0.006, 13.429], [3.498, 8.961, 12.094], [9.304, 6.249, 5.656], [7.235, 2.443, 6.074], [7.643, 9.903, 6.475], [7.726, 0.898, 5.783], [5.26, 4.248, 11.712], [3.814, 3.105, 9.872], [0.268, 4.088, 5.739], [0.856, 7.983, 5.84], [8.409, 4.867, 23.548], [1.568, 9.72, 18.244], [1.864, 3.114, 23.172], [1.317, 3.03, 18.071], [8.406, 1.368, 23.544], [0.393, 10.115, 21.787], [9.779, 8.364, 22.074], [4.303, 1.388, 19.918], [7.833, 4.761, 11.944], [0.391, 3.116, 21.785], [8.242, 6.764, 19.496], [1.5, 1.085, 16.41], [1.785, 1.274, 19.738], [3.116, 10.122, 21.589], [6.772, 5.319, 16.545], [1.865, 10.115, 23.174], [1.865, 6.614, 23.168], [7.116, 6.615, 23.176], [9.521, 4.859, 19.96], [2.864, 3.075, 19.509], [4.531, 8.367, 22.071], [3.104, 10.182, 19.551], [3.159, 8.367, 23.54], [8.081, 10.049, 19.246], [0.281, 4.92, 18.295], [7.069, 8.311, 19.252], [7.112, 3.114, 23.173], [1.746, 3.262, 14.316], [8.103, 3.112, 19.443], [2.582, 6.299, 16.148], [0.716, 1.366, 23.6], [9.592, 8.383, 19.879], [3.16, 4.864, 23.539], [9.779, 1.365, 22.073], [0.467, 1.122, 18.224], [5.968, 8.369, 23.601], [5.641, 3.114, 21.783], [4.171, 10.271, 17.875], [9.541, 1.483, 19.731], [6.997, 5.045, 19.358], [7.985, 3.369, 16.074], [3.118, 6.617, 21.585], [6.192, 5.746, 13.734], [5.644, 6.617, 21.786], [4.526, 1.364, 22.073], [0.718, 4.868, 23.598], [1.543, 6.818, 18.087], [8.367, 10.116, 21.59], [7.114, 10.115, 23.173], [9.777, 4.866, 22.073], [8.41, 8.365, 23.546], [5.495, 4.732, 18.003], [0.718, 8.362, 23.599], [3.087, 6.479, 19.458], [0.099, 8.333, 17.39], [8.95, 4.813, 14.949], [1.155, 4.866, 16.392], [4.102, 6.254, 17.692], [9.241, 3.546, 17.774], [8.366, 6.615, 21.59], [0.394, 6.615, 21.779], [5.967, 4.865, 23.598], [7.015, 1.271, 19.648], [4.33, 4.843, 19.903], [4.53, 4.865, 22.069], [5.965, 1.365, 23.599], [3.112, 3.111, 21.586], [3.158, 1.367, 23.549], [4.042, 3.194, 17.856], [8.363, 3.119, 21.589], [3.838, 8.316, 19.935], [5.646, 10.116, 21.78], [10.35, 0.091, 11.438], [1.782, 4.86, 19.699], [0.435, 4.714, 14.277], [6.855, 8.391, 14.858], [7.449, 6.377, 15.073], [2.467, 2.97, 16.17], [10.364, 4.479, 11.97], [4.019, 1.392, 15.777], [9.562, 10.082, 17.748], [6.321, 2.724, 15.193], [2.242, 9.217, 13.057], [8.224, 10.249, 15.505], [3.63, 4.754, 15.373], [1.703, 8.393, 16.019], [3.469, 4.024, 13.425], [2.923, 10.097, 16.334], [4.246, 8.858, 15.387], [1.506, 6.426, 14.466], [5.652, 1.252, 18.132], [0.774, 8.178, 13.882], [9.462, 6.616, 17.815]]}, "structure_after_r2SCAN": {"cell_angstrom": [10.5, 10.5, 29.0], "elements": "O O O Si O O Si Si O O O O O O Si O O Si Si O O O Si O O Si Si Si Si O O O Si Si O O O O O O O O O Si O Si O O O O O O Si Si Si O Si O Si O Si O O Si O Si Si O O O O O O O Hf O O O Hf O O O Hf O O O O Hf Hf Hf O Hf Hf Hf O Hf Hf O Hf O Hf Hf O O O Hf Hf O O O O O Hf O O O Hf O O O Hf Hf O Hf O Hf Hf O O O O O O O O O Hf O O O O O O O O O Sc O Sc Sc O O O O O Zr O O Sc Zr O O Sc Sc O", "tags": "001010111011001110000110000011110101011110001100110011000111111100001100212122211211121222112121112111212212211112122212222121111112221122221212111111111111111111111", "positions_angstrom": [[1.993, 1.491, 8.994], [4.124, 2.274, 7.597], [5.145, 8.984, 12.653], [9.264, 4.665, 6.072], [8.74, 9.045, 10.129], [5.684, 2.677, 5.565], [4.773, 9.573, 9.563], [4.987, 4.246, 10.06], [8.143, 0.902, 10.7], [8.797, 4.752, 7.627], [9.756, 8.264, 15.236], [0.927, 5.814, 9.866], [2.145, 7.383, 8.057], [10.11, 0.345, 8.749], [6.396, 5.323, 12.238], [0.498, 7.132, 12.082], [4.233, 5.606, 9.665], [0.971, 0.713, 7.986], [4.201, 2.12, 5.991], [4.209, 0.537, 5.629], [8.827, 8.846, 6.082], [4.546, 1.888, 12.873], [7.647, 10.188, 9.705], [0.707, 1.694, 6.703], [6.186, 9.282, 6.061], [2.077, 8.446, 6.824], [9.853, 7.606, 6.392], [4.667, 9.713, 6.45], [5.304, 1.475, 14.202], [3.524, 7.397, 11.506], [6.679, 2.658, 17.417], [6.435, 4.259, 9.309], [0.854, 7.152, 9.021], [9.019, 3.713, 11.435], [7.365, 2.613, 7.696], [6.106, 6.58, 11.251], [4.688, 10.034, 8.038], [3.618, 9.844, 10.694], [2.222, 4.903, 12.06], [0.821, 8.558, 9.875], [6.214, 0.067, 14.35], [10.065, 7.369, 8.018], [2.804, 2.816, 5.418], [7.881, 3.848, 8.614], [6.128, 10.152, 10.181], [9.154, 0.778, 12.004], [1.689, 9.894, 7.429], [1.978, 3.761, 7.695], [8.903, 3.504, 9.837], [8.861, 1.406, 15.559], [3.549, 8.567, 6.149], [7.71, 10.076, 8.085], [5.762, 8.97, 14.147], [0.972, 5.72, 11.494], [2.926, 2.761, 8.564], [8.186, 3.61, 5.399], [1.425, 3.113, 6.31], [4.987, 7.992, 9.372], [10.226, 9.716, 10.025], [7.055, 10.12, 17.033], [4.698, 6.903, 10.488], [9.316, 2.386, 12.33], [8.813, -0.093, 13.302], [3.606, 8.943, 12.081], [9.304, 6.249, 5.656], [7.235, 2.443, 6.074], [7.643, 9.903, 6.475], [7.726, 0.898, 5.783], [5.199, 4.275, 11.712], [3.796, 3.166, 9.87], [0.268, 4.088, 5.739], [0.856, 7.983, 5.84], [8.456, 4.512, 23.102], [1.432, 9.304, 18.091], [1.912, 2.759, 22.726], [1.269, 2.626, 17.697], [8.454, 1.013, 23.098], [0.44, 9.761, 21.341], [9.827, 8.01, 21.627], [4.346, 1.031, 19.471], [7.739, 4.526, 11.903], [0.438, 2.762, 21.339], [8.245, 6.374, 19.052], [1.559, 0.648, 16.056], [1.84, 0.924, 19.356], [3.163, 9.767, 21.143], [6.877, 5.104, 16.359], [1.913, 9.76, 22.728], [1.913, 6.259, 22.722], [7.163, 6.26, 22.73], [9.572, 4.551, 19.546], [2.866, 2.701, 19.082], [4.579, 8.012, 21.624], [3.12, 9.802, 19.083], [3.207, 8.012, 23.094], [8.08, 9.707, 18.846], [0.307, 4.542, 17.886], [7.099, 7.95, 18.869], [7.159, 2.76, 22.727], [1.752, 2.808, 13.939], [8.091, 2.759, 19.039], [2.618, 5.924, 15.697], [0.764, 1.011, 23.154], [9.644, 7.992, 19.374], [3.207, 4.51, 23.093], [9.826, 1.01, 21.627], [0.495, 0.714, 17.87], [6.016, 8.014, 23.155], [5.689, 2.759, 21.336], [4.07, 10.018, 17.357], [9.564, 1.1, 19.331], [7.01, 4.645, 19.042], [7.949, 3.148, 15.722], [3.165, 6.262, 21.138], [6.405, 5.759, 13.747], [5.691, 6.262, 21.34], [4.574, 1.01, 21.627], [0.766, 4.513, 23.152], [1.509, 6.431, 17.706], [8.414, 9.761, 21.143], [7.162, 9.76, 22.727], [9.825, 4.511, 21.627], [8.457, 8.01, 23.1], [5.504, 4.387, 17.65], [0.766, 8.008, 23.153], [3.091, 6.124, 19.023], [0.145, 7.962, 17.125], [9.015, 4.574, 14.719], [1.311, 4.404, 16.035], [4.078, 5.86, 17.26], [9.207, 3.268, 17.418], [8.413, 6.26, 21.144], [0.441, 6.26, 21.333], [6.014, 4.51, 23.151], [7.027, 0.938, 19.249], [4.361, 4.506, 19.476], [4.578, 4.51, 21.622], [6.013, 1.01, 23.153], [3.16, 2.756, 21.14], [3.205, 1.012, 23.102], [4.008, 2.87, 17.406], [8.411, 2.764, 21.143], [3.887, 7.954, 19.473], [5.693, 9.762, 21.334], [10.513, 0.096, 11.364], [1.818, 4.484, 19.276], [0.437, 4.299, 14.025], [7.157, 8.267, 14.578], [7.769, 6.257, 15.048], [2.456, 2.537, 15.795], [10.269, 4.639, 11.914], [4.077, 1.151, 15.271], [9.532, 9.758, 17.296], [6.328, 2.608, 14.706], [2.518, 9.219, 13.262], [8.366, 10.007, 15.307], [3.632, 4.514, 14.758], [1.857, 8.082, 15.739], [3.411, 3.573, 12.968], [3.061, 9.767, 15.628], [4.565, 8.515, 15.11], [1.21, 6.144, 14.273], [5.621, 0.904, 17.728], [0.796, 8.03, 13.767], [9.424, 6.251, 17.337]]}, "run_times": ["melt and quench of 2 cells with the learned potential PET-MAD, 64 runs (165 atoms): 1,986 to 4,777 s each on 4 vCPUs (AMD EPYC, Intel Xeon).", "r²SCAN relaxation, 128 runs (165 atoms): 116 to 967 s each on 16 vCPUs (AMD EPYC, Intel Xeon).", "HSE06 single point, 4 runs (165 atoms): 430 to 681 s each on 16 vCPUs (AMD EPYC)."]}